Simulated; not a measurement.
{"formula": "U2RuGa8", "space_group": "P4/mmm", "property": "electric field gradients and quadrupole couplings", "method": {"name": "r²SCAN", "program": "dft", "known_error": "In our tests on 74 crystals, none a known magnet or with a U, 83 quadrupole couplings lay typically 10% from the measured ones, but small ones can be far off, and in four salts with nearly degenerate d orbitals Fe's Mössbauer splittings were mostly 1.6 to 3 times too large."}, "notes": ["The gradients are for atoms at rest. Vzz is the tensor's principal value of largest size. A coupling is the size of eQVzz/h, for the isotope's tabulated quadrupole moment Q (Stone, IAEA, INDC(NDS)-0833, 2021). A site's number counts its element's sites in the structure's order.", "Spin–orbit coupling is left out, which can move the gradients at and beside U. In our tests it moved some heavy elements' by next to nothing, and Bi's in Bi₂Se₃ by over half.", "The gradients are those of the magnetic state, whose order, uneven filling of the orbitals or slight distortion can give a site a gradient or an asymmetry that the structure's symmetry forbids. Where it makes a site's atoms differ, the largest is given. An NQR line leaves out the hyperfine field of that order, which would split it.", "The remaining notes are on the crystal's structure and ground state.", "A partly filled 5f shell has several states in r²SCAN, and a calculation can end in one that is up to 0.1 eV per atom above the lowest, with another gap and another ranking of the magnetic orders. In our tests, r²SCAN's volumes for metals with moments on uranium ran from 4% too small to 7% too large.", "DFT can miss strong correlation in the 5f bands of uranium, so the real states at the Fermi level may be quite different.", "r²SCAN can give a metal moments that are too large, or that the real one lacks, and can choose the wrong order."], "caution": "Some of these results are doubtful; see the notes after them.", "structure": {"cell": {"a": 4.277, "c": 11.159}, "sites": [["U", "2g", 0, 0, 0.3082], ["Ru", "1a", 0, 0, 0], ["Ga", "2e", 0, 0.5, 0.5], ["Ga", "2h", 0.5, 0.5, 0.3065], ["Ga", "4i", 0, 0.5, 0.1204]], "relaxed_in": "r²SCAN", "starting_structure": "a measured one from the Crystallography Open Database"}, "values": {"sites": {"U": {"Vzz_1e21_V_per_m2": null}, "Ru": {"Vzz_1e21_V_per_m2": -3.46, "asymmetry": 0.0, "isotope": "101Ru", "quadrupole_coupling_size_MHz": 38.4, "highest_NQR_line_MHz": 11.5}, "Ga1": {"Vzz_1e21_V_per_m2": 9.41, "asymmetry": 0.03, "Vzz_axis": "at right angles to c", "isotope": "69Ga", "quadrupole_coupling_size_MHz": 38.9, "highest_NQR_line_MHz": 19.5}, "Ga2": {"Vzz_1e21_V_per_m2": 8.31, "asymmetry": 0.0, "Vzz_axis": "along c", "isotope": "69Ga", "quadrupole_coupling_size_MHz": 34.4, "highest_NQR_line_MHz": 17.2}, "Ga3": {"Vzz_1e21_V_per_m2": 14.4, "asymmetry": 0.46, "Vzz_axis": "at right angles to c", "isotope": "69Ga", "quadrupole_coupling_size_MHz": 59.7, "highest_NQR_line_MHz": 30.9}}}, "ground_state": {"method": "r²SCAN", "program": "dft", "energy_above_hull_meV_per_atom": 0, "magnetic_order": "antiferromagnetic"}, "notes_on_the_results": {"notes": ["In 10²¹ V/m², Vzz comes out as −3.15 (asymmetry 0.00) at U. That isn't given as a value, since the f shell may be partly filled, and this calculation can't be relied on for which of its orbitals are filled.", "By Löwdin's projections, Ga1's p orbital along the axis of Vzz holds 0.52 electrons, and the two across it 0.68 each on average; Ga2's p orbital along the axis of Vzz holds 0.55 electrons, and the two across it 0.68 each on average; Ga3's p orbital along the axis of Vzz holds 0.48 electrons, and the two across it 0.72 each on average. These counts move charge from anions to cations, so they compare only between sites with like neighbours, and to about 0.03 electron. In our tests such counts followed large changes of a gradient, but not always those of about 10%.", "At Ru, a coarser mesh of k-points may change the gradient by up to a quarter, or by 0.04 × 10²¹ V/m² where it is small.", "The remaining notes are on the crystal's structure and ground state.", "The ground state's moments on uranium are the spins alone, without the orbital moments that spin–orbit coupling brings. The real moments on uranium, and their order, may be quite different, and in many such metals they vanish."]}, "run_times": {"this_property": ["r²SCAN single point with electric field gradients, 2 runs (22 atoms, spin-polarised): 71 s (243 k-points) and 2.8 min (512 k-points) on 16 vCPUs (AMD EPYC).", "r²SCAN single point (22 atoms, 243 k-points, spin-polarised): 76 s on 16 vCPUs (AMD EPYC).", "Together these used 83 vCPU-minutes."]}}